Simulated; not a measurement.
{"formula": "Ni2SiO4", "space_group": "Fd-3m", "property": "dielectric response", "method": {"name": "PBEsol+U (U = 6.2 eV on Ni) perturbation theory, at 0 K, in its magnetic order and averaged over that order's domains", "program": "dft", "known_error": "In our tests of PBEsol on magnetic insulators, nearly all with a U, the electronic permittivity was typically 17% above the measured one (17 crystals, whose mean errors ran from 5 to 40%), and the static one typically 15% off, mostly too high, and at worst by about 43% (19, many measured at room temperature)."}, "notes": ["The indices and the reflectance, at normal incidence, hold well below the gap and above the vibrations, and the polarisability is by Clausius and Mossotti's relation.", "Tensors have x along a and y in the plane of a and b, and a Born tensor is that of the atom at its site's listed position, with a row for each direction of the field.", "The listed frequencies are harmonic, at Γ and transverse, with each degenerate set given once. Stability away from Γ wasn't calculated.", "The remaining notes are on the crystal's structure and ground state.", "The measured crystal that matches it was made under high pressure, and may be only metastable at normal pressure.", "In our tests on oxides of divalent Mn or Ni, the gap in r²SCAN with a U was mostly too narrow, by up to 1.8 eV.", "r²SCAN+U can choose the wrong magnetic order, or give one to a crystal that really has none."], "values": {"static_permittivity": 8.75, "electronic_permittivity": 4.22, "ionic_permittivity": 4.53, "refractive_index": 2.05, "principal_refractive_indices": [2.054, 2.054, 2.054], "birefringence": 0.0, "reflectance_below_the_gap": 0.119, "electronic_polarisability_Å3_per_formula_unit": 8.09, "static_permittivity_tensor": [[8.75, 0, 0], [0, 8.75, 0], [0, 0, 8.75]], "electronic_permittivity_tensor": [[4.22, 0, 0], [0, 4.22, 0], [0, 0, 4.22]], "born_charges_e": [{"site": "Ni", "mean": 2.11, "tensor": [[2.11, -0.11, -0.11], [-0.11, 2.11, -0.11], [-0.11, -0.11, 2.11]]}, {"site": "Si", "mean": 3.66}, {"site": "O", "mean": -1.97, "tensor": [[-1.97, -0.39, -0.39], [-0.39, -1.97, -0.39], [-0.39, -0.39, -1.97]]}], "infrared_active_frequencies_cm-1": [226, 350, 490, 786], "permittivity_that_each_adds": [0.08, 2.63, 0.49, 1.33], "other_optical_frequencies_cm-1": [165, 232, 295, 327, 328, 358, 409, 502, 561, 782, 797, 816], "highest_polar_longitudinal_frequency_cm-1": 920}, "measured": ["Measured: highest zone-centre phonon 849 cm⁻¹ (spinel, Raman).", "Measured: highest zone-centre phonon 848 cm⁻¹ (Raman).", "Measured on Ni2SiO4 (orthorhombic, Pnma): refractive index 2.019 (at 589 nm, greatest principal value).", "Measured on Ni2SiO4 (orthorhombic, Pnma): refractive index 1.976 (at 589 nm, least principal value).", "Measured on Ni2SiO4 (orthorhombic, Pnma): refractive index 1.987 (at 589 nm, middle principal value).", "Measured on Ni2SiO4 (olivine, Pnma): static permittivity 7.04 (ceramic, microwave frequency, 95.7% dense, Hakki-Coleman resonator)."], "structure": {"origin_choice": 2, "cell": {"a": 8.057}, "sites": [["Ni", "16c", 0, 0, 0], ["Si", "8b", 0.375, 0.375, 0.375], ["O", "32e", 0.2563, 0.2563, 0.2563]], "relaxed_in": "r²SCAN+U (U = 2.4 eV on Ni)", "starting_structure": "a measured one from the Crystallography Open Database"}, "ground_state": {"method": "r²SCAN+U", "program": "dft", "energy_above_hull_meV_per_atom": 0, "magnetic_order": "antiferromagnetic"}, "notes_on_the_results": {"notes": ["Perturbation theory here doesn't take r²SCAN+U with spin, so the crystal was relaxed again in PBEsol+U, with a U of 6.2 eV on Ni. These results are for that crystal, and the structure that is given is the one from which it began. The new cell is 0.1% larger, and its gap on the k-mesh is 3.46 eV.", "Of the 4.53 that the ions add to the mean permittivity, 2.63 comes from the vibration at 350 cm⁻¹ (kinetic energy 45% Ni, 44% O and 10% Si), 1.33 from that at 786 cm⁻¹ (57% O and 43% Si) and 0.49 from that at 490 cm⁻¹ (60% O, 25% Si and 15% Ni). The polar vibrations' mean frequency, weighted by what each adds and taken over inverse squares, is 416 cm⁻¹.", "The lowest optical vibration's kinetic energy is 92% Ni, and the highest one's 100% O.", "The structure's symmetry forbids piezoelectricity."]}, "run_times": {"this_property": ["PBEsol+U single point, 2 runs (28 atoms, spin-polarised): 25 s (36 k-points) and 85 s (150 k-points) on 4 vCPUs (AMD EPYC).", "PBEsol+U relaxation (28 atoms, 36 k-points, spin-polarised, 4 steps): 42 s on 16 vCPUs (Intel Xeon).", "PBEsol+U single point with band energies, 2 runs (28 atoms, 150 k-points, spin-polarised): 24 s (bands at 6 k-points) and 46 s (bands at 44 k-points) on 16 vCPUs (AMD EPYC).", "PBEsol+U DFPT Γ-point phonons, permittivity and Born charges with their ground state (28 atoms, 36 k-points, 144-point k-mesh for the field's response in a reduced basis, spin-polarised): 16 min on 16 vCPUs (AMD EPYC).", "Together these used 5.0 vCPU-hours."]}}